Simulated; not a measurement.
{"formula": "NiFe2O4", "space_group": "P4_122", "property": "band gap", "method": {"name": "HSE06, without phonons or spin–orbit coupling", "program": "dft", "known_error": "In our tests on 44 magnetic insulators of 3d metals, HSE06 missed the measured gap, mostly an edge of absorption, by 0.7 eV on average, and was usually too wide."}, "notes": ["The least direct gap is taken within one spin.", "Excitations within a partly filled d shell can absorb light far below this gap.", "The remaining notes are on the crystal's structure and ground state.", "r²SCAN+U can choose the wrong magnetic order, or give one to a crystal that really has none."], "values": {"band_gap_eV": 3.01, "gap_type": "between opposite spins", "valence_top_at": "Γ", "conduction_bottom_at": "Γ", "least_direct_gap_eV": 3.5, "least_direct_gap_at": "Γ", "sizes_of_the_largest_moments_within_atomic_spheres_μB": {"Fe": 3.99, "Ni": 1.67}}, "measured": ["Measured on NiFe2O4 (Fd-3m): ordered moment 4.73 μB (for Fe, octahedral site, neutron diffraction).", "Measured on NiFe2O4 (Fd-3m): ordered moment 2.22 μB (for Ni, octahedral site, neutron diffraction).", "Measured on NiFe2O4 (inverse spinel, Fd-3m): ordered moment 2.22 μB (for Ni, octahedral B site, neutron diffraction).", "Measured on NiFe2O4 (inverse spinel, Fd-3m): ordered moment 4.86 μB (for Fe, tetrahedral A site, neutron diffraction).", "Measured on NiFe2O4 (inverse spinel, Fd-3m): ordered moment 2.22 μB (for Ni, neutron diffraction)."], "structure": {"cell": {"a": 5.909, "c": 8.357}, "sites": [["Ni", "4a", 0, 0.2478, 0], ["Fe", "4b", 0.5, 0.2424, 0], ["Fe", "4c", 0.2503, 0.2503, 0.375], ["O", "8d", 0.0118, 0.2548, 0.753], ["O", "8d", 0.2555, 0.4889, 0.9916]], "relaxed_in": "r²SCAN+U (U = 2.4 eV on Ni and 2.5 eV on Fe)", "starting_structure": "a calculated one from the Open Quantum Materials Database"}, "ground_state": {"method": "r²SCAN+U", "program": "dft", "energy_above_hull_meV_per_atom": 0, "band_gap_eV": 2.07, "magnetic_order": "ferrimagnetic"}, "notes_on_the_results": {"notes": ["The valence top is in the majority spin, and the conduction bottom in the other."]}, "run_times": {"this_property": ["HSE06 single point (28 atoms, 32 k-points, spin-polarised): 53 s on 16 vCPUs (AMD EPYC)."]}}